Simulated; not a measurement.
{"formula": "AlSnSe", "space_group": "R-3m", "property": "Seebeck coefficient against doping and temperature", "of": {"carriers": "electrons"}, "method": {"name": "Boltzmann equation at a constant relaxation time, on HSE06's bands with spin–orbit coupling, as our own script fitted them to its levels and r²SCAN's", "program": "The DFT code and BoltzTraP2 26.3.1", "known_error": "In our tests on five undoped semimetals at 300 K, it had the wrong sign in two, and missed the measured coefficients by 8 to 79 μV/K, while it gave another, Fe₂VAl, a false gap of about 1 eV. In later tests with the DFT code on ScAs and WSi₂, whose bands overlap by over 1 eV, it had the right signs, and missed their small coefficients by up to 7 μV/K. Our only test on a doped crystal whose bands overlap by over 0.1 eV in r²SCAN was Cu₃SbSe₄, which is really a semiconductor, and there it missed measured coefficients by up to 370 μV/K. Our checks add no k-points between the lines that a note describes, so a value can occasionally be off by several times what they show, above all where many bands cross near an edge, as in a supercell."}, "notes": ["Each mass is that of one parabolic band with as many electrons and the same conductivity or Seebeck coefficient. Those are of the electrons alone, and count the undoped crystal's own among them.", "The values without an axis are for grains of all orientations side by side.", "While one sign of carrier conducts, the coefficient depends on how the relaxation time changes with energy, and not on its length. The second set of values has scattering in proportion to the density of states, which in doped crystals missed measurements by more, nearly always falling short, and sometimes had the wrong sign. Among undoped semimetals it had the measured sign in CoSi, NbP, NbAs, TaAs and ScAs, but on r²SCAN's bands not in Fe₂VAl.", "Doping only moves the Fermi level in the static crystal's bands, which is crude at 10²¹ per cm³. Phonon drag and polarons are left out, and whether the crystal can be so doped or so heated isn't calculated."], "caution": "Some of these results are doubtful; see the notes after them.", "values": {"net_doping_per_cm3": [1e+18, 1e+19, 1e+20, 1e+21], "seebeck_coefficient_microvolt_per_K": {"300 K": [-11, -14, -32, -35], "600 K": [-19, -20, -33, -60], "900 K": [-30, -31, -40, -72]}, "seebeck_coefficient_with_scattering_by_density_of_states_microvolt_per_K": {"300 K": [38, 37, 22, -22], "600 K": [47, 46, 39, -23], "900 K": [47, 47, 43, -7]}, "seebeck_coefficient_by_axis_microvolt_per_K": {"a": {"300 K": [-9, -11, -30, -35], "600 K": [-15, -17, -30, -58], "900 K": [-26, -27, -36, -70]}, "c": {"300 K": [-46, -47, -49, -34], "600 K": [-68, -69, -72, -77], "900 K": [-97, -98, -101, -104]}}, "conductivity_over_relaxation_time_1e18_per_ohm_m_s": {"300 K": [37, 37, 39, 93], "600 K": [49, 49, 50, 89], "900 K": [57, 57, 59, 89]}, "conductivity_over_relaxation_time_by_axis_1e18_per_ohm_m_s": {"a": {"300 K": [51, 52, 54, 130], "600 K": [68, 68, 70, 120], "900 K": [81, 81, 82, 120]}, "c": {"300 K": [8.2, 8.3, 9.5, 18], "600 K": [9.1, 9.2, 10, 20], "900 K": [10, 10, 11, 21]}}, "undoped_seebeck_coefficient_microvolt_per_K": {"300 K": -11, "600 K": -18, "900 K": -30}, "undoped_seebeck_coefficient_with_scattering_by_density_of_states_microvolt_per_K": {"300 K": 38, "600 K": 47, "900 K": 47}, "undoped_seebeck_coefficient_by_axis_microvolt_per_K": {"a": {"300 K": -8, "600 K": -15, "900 K": -26}, "c": {"300 K": -46, "600 K": -68, "900 K": -97}}, "undoped_conductivity_over_relaxation_time_1e18_per_ohm_m_s": {"300 K": 37, "600 K": 49, "900 K": 57}, "undoped_conductivity_over_relaxation_time_by_axis_1e18_per_ohm_m_s": {"a": {"300 K": 51, "600 K": 68, "900 K": 81}, "c": {"300 K": 8.2, "600 K": 9.1, "900 K": 10}}, "undoped_carriers_of_each_sign_per_cm3": {"300 K": 1.1e+20, "600 K": 1.9e+20, "900 K": 2.7e+20}, "fermi_level_above_the_conduction_band_bottom_eV": {"300 K": [0.04, 0.04, 0.06, 0.18], "600 K": [0.02, 0.02, 0.04, 0.18], "900 K": [0.0, 0.01, 0.02, 0.16]}, "conductivity_mass_in_electron_masses": {"300 K": [0.27, 0.27, 0.26, 0.31], "600 K": [0.29, 0.29, 0.29, 0.34], "900 K": [0.33, 0.33, 0.33, 0.38]}, "seebeck_mass_in_electron_masses": {"300 K": [2.1, 2.1, 2.0, 1.3], "600 K": [1.8, 1.8, 1.7, 1.4], "900 K": [1.6, 1.6, 1.6, 1.4]}, "highest_power_factor_over_relaxation_time_1e10_W_per_m_K2_s": {"300 K": 18, "600 K": 32, "900 K": 46}, "doping_at_that_power_factor_per_cm3": {"300 K": 6e+20, "600 K": 9e+20, "900 K": 1e+21}, "seebeck_coefficient_at_that_power_factor_microvolt_per_K": {"300 K": -52, "600 K": -62, "900 K": -72}, "overlap_of_these_bands_eV": 0.14}, "structure": {"cell": {"a": 4.075, "c": 35.16}, "sites": [["Al", "6c", 0, 0, 0.2602], ["Sn", "6c", 0, 0, 0.1855], ["Se", "6c", 0, 0, 0.3795]], "relaxed_in": "r²SCAN+rVV10", "starting_structure": "a guess, made by putting other elements into a structure that a learned potential had relaxed, and scaling its cell"}, "ground_state": {"method": "r²SCAN+rVV10", "program": "dft", "energy_above_hull_meV_per_atom": 169, "magnetic_order": "none"}, "notes_on_the_results": {"notes": ["The bands are r²SCAN's, corrected by a fit to HSE06's own levels at 40 k-points. Near the edges the fit misses a point that is left out of it by about 6 meV, on average.", "The bands have an overlap of 0.14 eV, against an overlap of 0.21 eV in r²SCAN with spin–orbit coupling. A narrow gap or an overlap can change much with the method, and these results with it.", "Within 0.3 eV of their bottom, the conduction bands have minima at a point near k = (0, 0.46, 0.43) (6 valleys), at a point near k = (0.06, 0.06, 1.5) (4 valleys, 0.04 eV higher), at a point near k = (0.03, 0.08, 0.06) (10 valleys, 0.14 eV higher), at a point near k = (0.03, 0, 1.44) (one valley, 0.20 eV higher) and further off at other points. Here k is in the reciprocal axes of the conventional cell. Valleys with a barrier of under 15 meV between them count as one. Where two bands cross, the interpolation can make the crossing look like a valley.", "The sums count the calculated bands' states within 1.2 eV of the band edges, with BoltzTraP2's limit on the Fermi function's argument (fd._FD_XMAX) set to 60. For the second set, our script finds the mean squared velocity at each energy in bins of 0.005 meV, on up to eight randomly shifted k-meshes.", "BoltzTraP2 interpolated the bands from 1,686 k-points that symmetry leaves distinct, and misses further points near the edges by about 1 meV. The crystal's lattice planes lie up to 11.7 Å apart, so each k-point near a band edge was put on a line of 16 across the zone, at right angles to those planes. As a check, the sums were repeated with lines of half as many, and with a Fourier series that is smoother from one line to the next, and on a coarser mesh of the interpolated bands, each time with other random shifts. That changes the given tables of Seebeck coefficients and conductivities by 5% or less, with a coefficient's size taken as at least 86 μV/K and at most 500.", "If the real crystal has a gap, even HSE06 may leave it too narrow or closed, since the structure was relaxed without one, which can move the bonds that set it.", "The undoped crystal's own electrons and holes change the coefficient by 10 μV/K or more up to 10²⁰ per cm³ at 300 K, up to 10²¹ at 600 K and up to 10²¹ at 900 K, and the second set's often at heavier doping and lower temperature too. Those values hang on the overlap, and on giving electrons and holes the same relaxation time.", "The undoped values hang on the overlap, and the coefficient above all on the assumption that electrons and holes have the same relaxation time. At 300, 600 and 900 K the two sets disagree even in its sign, so the bands alone don't settle it.", "The highest power factor is sought among the dopings of 10¹⁷ to 10²¹ per cm³ that give the coefficient the carriers' own sign, and leave the Fermi level within 0.5 eV of the overlap. At 900 K it is still rising at one of those limits. At 300, 600 and 900 K its coefficient is under 100 μV/K in size, so the carriers' own conduction of heat would leave a poor thermoelectric.", "The remaining notes are on the crystal's structure and ground state.", "The crystal's relaxation moved far from the starting structure."]}, "run_times": {"this_property": ["r²SCAN single point, 2 runs (6 atoms): 5 s (64 k-points) and 14 s (675 k-points) on 4 vCPUs (Intel Xeon).", "r²SCAN single point with band energies, 3 runs (6 atoms, 338 k-points): from 10 s (bands at 28 k-points) to 23 s (bands at 140 k-points) on 4 vCPUs (Intel Xeon), summing to 45 s.", "r²SCAN single point with band energies (6 atoms, 338 k-points, bands at 497 k-points): 9 s on 16 vCPUs (AMD EPYC).", "r²SCAN+SOC single point with band energies, 10 runs (6 atoms, 392 k-points): from 6 s (bands at 4 k-points) to 28 s (bands at 127 k-points) on 16 vCPUs (Intel Xeon), summing to 3.1 min.", "Gaussian-process model of a hybrid's correction to the bands, 3 runs: 2 s each on 4 vCPUs (Intel Xeon), summing to 6 s.", "HSE06+SOC single point with band energies, 2 runs (6 atoms, 49 k-points, light settings): 55 s (bands at 14 k-points) and 89 s (bands at 18 k-points) on 16 vCPUs.", "r²SCAN+SOC single point with band energies, 6 runs (6 atoms, 392 k-points): from 36 s to 75 s (both of those: bands at 172 k-points) on 16 vCPUs (Intel Xeon), summing to 5.2 min.", "BoltzTraP2, band interpolation and Boltzmann transport, 4 runs (6 atoms, 5 bands): from 51 s to 2.0 min (both of those: 1,686 irreducible k-points) on 4 vCPUs (AMD EPYC), summing to 5.7 min.", "BoltzTraP2, band interpolation and search for valleys (6 atoms, 5 bands, 661 irreducible k-points): 35 s on 4 vCPUs (AMD EPYC).", "Together these used 3.4 vCPU-hours."]}}